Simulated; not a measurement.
{"formula": "Pd3GeSe", "space_group": "Pmc2_1", "property": "orbital make-up of the electronic states", "method": {"name": "r²SCAN, with Löwdin's projections of the states", "program": "our DFT code", "known_error": "In our tests on 61 crystals, our DFT code and VASP agreed within 0.05 eV on a centre and 1 point on a share nine times in ten, but another choice of orbitals often changes a share by 10 to 60% of itself, and typically moves a centre by 0.1 eV, or by 0.3 for an early metal's d and 0.7 for a metal's p."}, "notes": ["Our DFT code projects the states on free atoms' orbitals, made orthogonal by Löwdin's method, and our own script averages over energy, so counts and shares are approximate.", "A shell's centre is the mean energy of the middle 80% of its filled states, over all its element's atoms, and its marks are the means around their 10% and 90% points. Its count includes its share of the bonds, so a formally empty shell has one too.", "Energies are from the Fermi level, and states are counted down to −12 eV, or −17 for Ge 4s, Ge 4p and Se 4p. A shell may have gaps between its marks, so its centre is a mean and needn't be a level. Weight in a distant band can pull a mark far out, and the centre too.", "Densities of states are of both spins, and are converged to about 5%, except beside narrow peaks and in dips. Those at the Fermi level are averaged over about 0.1 eV, so beside a steep edge they take in its tail.", "The rest of the states lies in shells that aren't named, such as most elements' outer s, or in no orbital, as between the atoms. Most metals' empty p shells aren't projected on, so their neighbours' counts and shares take in part of that weight.", "These states are calculated without spin–orbit coupling, which would split Se 4p."], "structure": {"cell": {"a": 3.953, "b": 7.393, "c": 6.238}, "sites": [["Pd", "2a", 0, 0.0814, 0], ["Pd", "2a", 0, 0.3016, 0.3843], ["Pd", "2b", 0.5, 0.1761, 0.6672], ["Ge", "2b", 0.5, 0.1428, 0.2537], ["Se", "2a", 0, 0.3701, 0.7786]], "relaxed_in": "r²SCAN", "starting_structure": "a calculated one from the Alexandria database"}, "values": {"filled_shells": {"Pd 4d": {"electrons_per_atom": 9.2, "centre_eV": -3.48, "lower_mark_eV": -5.5, "upper_mark_eV": -1.7}, "Ge 4s": {"electrons_per_atom": 1.5, "centre_eV": -9.27, "lower_mark_eV": -10.6, "upper_mark_eV": -2.2}, "Ge 4p": {"electrons_per_atom": 2.5, "centre_eV": -4.29, "lower_mark_eV": -6.1, "upper_mark_eV": -1.1}, "Se 4p": {"electrons_per_atom": 4.4, "centre_eV": -4.16, "lower_mark_eV": -6.2, "upper_mark_eV": -0.8}}, "states_at_the_fermi_level_per_eV_per_atom": 0.5, "mean_states_per_eV_per_atom_in_ranges_from_the_fermi_level": {"−1.5 to 0 eV": 0.46, "−0.3 to 0 eV": 0.36, "0 to 0.3 eV": 0.57, "0 to 1.5 eV": 0.44}, "shares_at_the_fermi_level_percent": {"Pd 4d": 44, "Se 4p": 25, "Ge 4p": 20, "Ge 4s": 3, "the rest": 8}, "states_at_the_fermi_level_per_eV_per_atom_of_its_element": {"Pd 4d": 0.36, "Ge 4s": 0.079, "Ge 4p": 0.49, "Se 4p": 0.63}}, "ground_state": {"method": "r²SCAN", "program": "our DFT code", "energy_above_hull_meV_per_atom": 120, "magnetic_order": "none"}, "notes_on_the_results": {"notes": ["Within 1.5 eV of the Fermi level the density of states, per eV and atom and averaged over about 0.1 eV, is highest (0.61) at −0.80 eV. Within 1.5 eV of the Fermi level it is lowest (0.18) at +1.45 eV."]}, "run_times": {"this_property": ["Our DFT code, r²SCAN single point with density of states (10 atoms, 270 k-points, 1,683-point k-mesh for the density of states): 93 s on 16 vCPUs (Intel Xeon)."]}}